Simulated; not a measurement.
{"formula": "NbCuZnAl", "space_group": "Pmmm", "property": "plasma frequency and Fermi velocity", "method": {"name": "r²SCAN", "program": "The DFT code and BoltzTraP2 26.3.1", "known_error": "In our tests on 28 metals, its plasma frequencies missed the measured ones by 13% in the median and were mostly too high, most of all in the magnets Fe and FeSn, at 1.7 and 2.6 times the measured."}, "notes": ["BoltzTraP2 interpolated the bands from 1377 irreducible k-points. The sums over the Fermi surface are at 300 K, without spin–orbit coupling. The plasma frequency is Drude's, unscreened. All electrons are taken to have one mean free path λ, which isn't calculated. Correlations that make electrons heavier are left out."], "values": {"plasma_frequency_eV": 4.44, "rms_fermi_velocity_1e5_m_per_s": 5.26, "resistivity_times_mean_free_path_1e-16_ohm_m2": 14.3, "lowest_plasma_frequency_eV": 3.93, "highest_plasma_frequency_eV": 4.75, "resistivity_times_mean_free_path_along_best_axis_1e-16_ohm_m2": 11.6, "resistivity_times_mean_free_path_along_worst_axis_1e-16_ohm_m2": 18.9}, "structure": {"cell": {"a": 3.796, "b": 3.882, "c": 3.959}, "sites": [["Nb", "1a", 0, 0, 0], ["Cu", "1g", 0, 0.5, 0.5], ["Zn", "1d", 0.5, 0, 0.5], ["Al", "1f", 0.5, 0.5, 0]], "relaxed_in": "r²SCAN", "starting_structure": "a calculated one from the Alexandria database"}, "ground_state": {"method": "r²SCAN", "program": "dft", "energy_above_hull_meV_per_atom": 81, "magnetic_order": "none"}, "notes_on_the_results": {"notes": ["The plasma frequency is 4.75 eV along a, 4.61 along b and 3.93 along c, with a root mean square of 4.44. On their own k-mesh, these sums have 0.40 states per eV and atom at the Fermi level.", "The resistivity times λ is 11.6 × 10⁻¹⁶ Ω m² along a, 14.2 along b and 18.9 along c, with a harmonic mean of 14.3."]}, "run_times": {"this_property": ["r²SCAN single point with band energies, 4 runs (4 atoms, 686 k-points): from 7 s (bands at 559 k-points) to 11 s (bands at 219 k-points) on 4 vCPUs (AMD EPYC), summing to 35 s.", "r²SCAN single point with band energies (4 atoms, 686 k-points, bands at 1,377 k-points): 7 s on 16 vCPUs (AMD EPYC).", "BoltzTraP2, band interpolation and Boltzmann transport, 3 runs (4 atoms, 4 bands): from 7 s (219 irreducible k-points) to 16 s (1,377 irreducible k-points) on 4 vCPUs (AMD EPYC), summing to 30 s.", "Together these used 6.2 vCPU-minutes."]}}